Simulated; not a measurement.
{"formula": "HfSnO4", "space_group": "Cmmm", "property": "point defect", "of": {"defect": "interstitial Sn"}, "method": {"name": "HSE06 supercell at one k-point, with the atoms held where r²SCAN left them after a search in PBEsol, and corrected for its size", "program": "VASP 6.6.1, with our DFT code for the band gap and the permittivities, and pydefect 0.10.1 for the correction", "known_error": "This sort of defect wasn't checked systematically, but donors' levels deeper than 0.1 eV were 0.3 eV from measured ones on average, and anion vacancies' 0.5 eV."}, "notes": ["Charges from +4 to 0 were calculated, in a supercell of 72 atoms whose images lie 9.6 Å apart. There, at one mean-value k-point, away from Γ, VASP relaxed 19 defect structures with PBEsol, and then, with r²SCAN, the best at each charge that the defect held. A relaxation stops, often at its first step in the second functional, once it is predicted to gain under 4 meV more in the first or 8 meV in the second, and that gain is counted. One that runs out of steps may have up to 50 meV left. The size correction (after Kumagai and Oba) uses a static permittivity of 14.2 to 17.7 by axis.", "The remaining notes are on the crystal's structure and ground state.", "The gap in r²SCAN is typically 20 to 30% too narrow, by our tests."], "caution": "Some of these results are doubtful; see the notes after them.", "values": {"host_band_gap_eV": 4.12, "stable_charges": [4, 2, 0], "further_charges_may_be_stable": true, "transition_levels": [{"charges": "+4/+2", "above_valence_band_eV": 2.87, "below_conduction_band_eV": 1.25}, {"charges": "+2/0", "above_valence_band_eV": 3.75, "below_conduction_band_eV": 0.37}]}, "structure": {"cell": {"a": 6.779, "b": 6.831, "c": 3.201}, "sites": [["Hf", "2a", 0, 0, 0], ["Sn", "2c", 0.5, 0, 0.5], ["O", "4h", 0.1957, 0, 0.5], ["O", "4i", 0, 0.3062, 0]], "relaxed_in": "r²SCAN", "starting_structure": "a calculated one, made by putting other elements into a structure from the Materials Project or the Crystallography Open Database and relaxing it with the learned potential PET-OMat"}, "ground_state": {"method": "r²SCAN", "program": "our DFT code", "energy_above_hull_meV_per_atom": 26, "magnetic_order": "none"}, "notes_on_the_results": {"notes": ["VASP then ran HSE06 on five of the defect's structures and on the perfect cell, with the atoms held. Those are the states that were stable in r²SCAN or might become so, and the hybrid hasn't tested any other charge. The valence-band top is the perfect cell's highest level, moved by r²SCAN's step from its k-point to the true top, and the gap of 4.1 eV is HSE06's by our DFT code. These values leave out spin–orbit coupling, which hardly changes the ground state's gap.", "As the Fermi level rises through the gap, the defect's charge goes from +4 to +2, then 0. (+4/+2) lies 2.87 eV above the valence-band top and 1.25 eV below the conduction-band bottom. It takes more than one electron at once (negative U), and there the charge +3 lies 0.43 eV higher. (+2/0) lies 3.75 eV above the valence-band top and 0.37 eV below the conduction-band bottom. It takes more than one electron at once (negative U), and there the charge +1 lies 0.29 eV higher by a hydrogen-like estimate. No negative state was found to be stable in the gap.", "Counting from the valence-band top, the study from r²SCAN's energies, in the same gap, has (+4/+2) at 2.88 eV; (+2/0) at 3.66 eV.", "At a charge of +2, it has 3 O at 1.99 to 2.04 Å, and one Hf atom has moved 2.0 Å away from it. At a charge of 0, it has 3 O at 2.14 to 2.21 Å, and one O atom has moved 1.2 Å away from it. At a charge of +4, it has 6 O at 1.97 to 2.10 Å.", "No run was made at a negative charge, since the search stops where PBEsol shows no level of the defect's own for more electrons, so such a state isn't ruled out.", "Only its likeliest places were calculated, so a lower one may have been missed. At a charge of +2 it has pushed one Hf so far that it may have taken that atom's site, and left that atom as the interstitial. The two may then cost less apart. Only the nearest neighbours are listed, so longer bonds may be left out.", "HSE06 often makes so wide a gap too narrow, by a few tenths of an eV or, in the widest, by over 2 eV, so levels may lie further from one edge or both than is given, and one just inside the true gap may be missed."]}, "run_times": {"this_property": ["Our DFT code, r²SCAN single point (6 atoms, 128 k-points): 15 s on 4 vCPUs (AMD EPYC 7R43).", "Our DFT code, HSE06 single point (6 atoms, 64 k-points): 5 s on 16 vCPUs (AMD EPYC).", "Our DFT code, r²SCAN single point with band energies (6 atoms, 250 k-points, bands at 4 k-points): 7 s on 4 vCPUs (Intel Xeon Platinum 8488C).", "Our DFT code, r²SCAN DFPT Γ-point phonons, permittivity and Born charges with their ground state (6 atoms, 128 k-points, further k-points of its own for the field's response): 26 s on 4 vCPUs (Intel Xeon 6975P-C).", "pydefect, finite-size charge corrections, 22 runs: 2 to 4 s each on 4 vCPUs, summing to 59 s.", "Its runs, timed or not, include those on the perfect crystal, and the semilocal search for the defect's structures."]}}